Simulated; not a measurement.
{"formula": "Cu2ScInO4", "space_group": "P-3m1", "property": "infrared spectrum", "method": {"name": "r²SCAN, from the harmonic vibrations at Γ and the Born charges", "program": "dft", "known_error": "In our tests of r²SCAN on 200 measured infrared and Raman lines of 41 crystals, half of the frequencies were within 1.6% and nine in ten within 7%, soft ones worst, but no intensity was compared with a measurement."}, "notes": ["By symmetry, the optical modes are 3A1g + 3Eg, seen in Raman spectra alone; and 4A2u + 4Eu, seen in infrared spectra alone.", "Only a few kinds of bond are examined in naming a mode's motion, so it may also stretch others.", "The lines are at their harmonic, transverse frequencies. Stability away from Γ wasn't calculated. Intensities are areas, averaged over directions and for a mole of the formula as it's written. A relative one has the largest as 100, and is null where symmetry forbids the line. Brackets give the direction of the field that is absorbed. Only the main shares of the kinetic energy are given.", "The remaining notes are on the crystal's structure and ground state.", "r²SCAN binds monovalent Cu in oxides too weakly against divalent Cu and the metal, by about 0.1 eV for each Cu atom in our test against measurement. So it makes Cu₂O unstable against CuO and Cu, though the real one is stable.", "r²SCAN puts Cu's and Ag's filled d levels too high, so such a compound's gap is typically 0.8 to 1.5 eV too narrow, and can close."], "structure": {"cell": {"a": 3.26, "c": 11.46}, "sites": [["Cu", "2d", "1/3", "2/3", 0.2455], ["Sc", "1a", 0, 0, 0], ["In", "1b", 0, 0, 0.5], ["O", "2d", "1/3", "2/3", 0.0871], ["O", "2d", "1/3", "2/3", 0.4056]], "relaxed_in": "r²SCAN", "starting_structure": "a calculated one from the Open Quantum Materials Database"}, "values": {"infrared_active_lines": 8, "strongest_line_cm-1": 378, "its_intensity_km_per_mol": 1780, "total_intensity_km_per_mol": 4734, "highest_polar_longitudinal_frequency_cm-1": 734, "lines": [{"frequency_cm-1": 45, "symmetry": "Eu (⊥ c)", "relative_intensity": 0, "raman_active": false, "kinetic_energy": "In 36%, Sc 31%, O 30%"}, {"frequency_cm-1": 107, "symmetry": "Eg", "relative_intensity": null, "raman_active": true, "kinetic_energy": "Cu 99%", "motion": "shifts CuO₂ groups"}, {"frequency_cm-1": 133, "symmetry": "Eu (⊥ c)", "relative_intensity": 2, "raman_active": false, "kinetic_energy": "Cu 59%, Sc 22%"}, {"frequency_cm-1": 210, "symmetry": "A2u (∥ c)", "relative_intensity": 0, "raman_active": false, "kinetic_energy": "In 57%, Sc 23%"}, {"frequency_cm-1": 231, "symmetry": "A1g", "relative_intensity": null, "raman_active": true, "kinetic_energy": "Cu 85%", "motion": "shifts CuO₂ groups"}, {"frequency_cm-1": 321, "symmetry": "A2u (∥ c)", "relative_intensity": 11, "raman_active": false, "kinetic_energy": "Sc 55%, Cu 33%"}, {"frequency_cm-1": 327, "symmetry": "Eu (⊥ c)", "relative_intensity": 77, "raman_active": false, "kinetic_energy": "O 65%, Sc 33%", "motion": "stretches Sc–O"}, {"frequency_cm-1": 360, "symmetry": "Eg", "relative_intensity": null, "raman_active": true, "kinetic_energy": "O 100%", "motion": "turns CuO₂ groups"}, {"frequency_cm-1": 378, "symmetry": "Eu (⊥ c)", "relative_intensity": 100, "raman_active": false, "kinetic_energy": "O 82%, In 16%", "motion": "stretches In–O"}, {"frequency_cm-1": 398, "symmetry": "Eg", "relative_intensity": null, "raman_active": true, "kinetic_energy": "O 99%", "motion": "bends CuO₂ groups"}, {"frequency_cm-1": 622, "symmetry": "A2u (∥ c)", "relative_intensity": 72, "raman_active": false, "kinetic_energy": "O 77%, Cu 21%", "motion": "stretches Cu–O antisymmetrically"}, {"frequency_cm-1": 683, "symmetry": "A1g", "relative_intensity": null, "raman_active": true, "kinetic_energy": "O 99%", "motion": "stretches Cu–O symmetrically"}, {"frequency_cm-1": 687, "symmetry": "A2u (∥ c)", "relative_intensity": 3, "raman_active": false, "kinetic_energy": "O 89%", "motion": "stretches Cu–O symmetrically"}, {"frequency_cm-1": 737, "symmetry": "A1g", "relative_intensity": null, "raman_active": true, "kinetic_energy": "O 86%", "motion": "stretches Cu–O antisymmetrically"}]}, "ground_state": {"method": "r²SCAN", "program": "dft", "energy_above_hull_meV_per_atom": 19, "magnetic_order": "none"}, "notes_on_the_results": {"notes": ["The Born charges, as means over directions and each element's atoms, are 0.67 for Cu, 3.92 for Sc, 3.29 for In and −2.14 for O. A line's dipole needn't follow from the mean Born charges, since their principal values run from 0.29 to 1.43 for Cu."]}, "run_times": {"this_property": ["r²SCAN DFPT Γ-point phonons, permittivity and Born charges with their ground state (8 atoms, 192 k-points, further k-points of its own for the field's response): 23 s on 16 vCPUs (AMD EPYC)."]}}